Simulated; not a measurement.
{"formula": "Cu2MnGeSe4", "space_group": "I-42m", "property": "effective masses", "method": {"name": "r²SCAN without spin–orbit coupling or phonons, as the bare bands' conductivity masses, averaged over each edge's carriers at 300 K", "program": "The DFT code and BoltzTraP2 26.3.1", "known_error": "We have no test on magnets, whose masses depend strongly on the functional."}, "notes": ["A carrier's mass is the harmonic mean over directions.", "The distance to the next band is the least at one k-point, among the states within 0.1 eV of the edge.", "The masses are averaged over magnetic domains.", "The moments are held in their order, which a real crystal may have lost at 300 K. Another order, even of nearly the same energy, can halve or double a heavy mass.", "The remaining notes are on the crystal's structure and ground state.", "r²SCAN can choose the wrong magnetic order, or give one to a crystal that really has none."], "caution": "Some of these results are doubtful; see the notes after them.", "structure": {"cell": {"a": 5.68, "c": 11.065}, "sites": [["Cu", "4d", 0, 0.5, 0.25], ["Mn", "2a", 0, 0, 0], ["Ge", "2b", 0, 0, 0.5], ["Se", "8i", 0.2392, 0.2392, 0.3691]], "relaxed_in": "r²SCAN", "starting_structure": "a calculated one from the Alexandria database"}, "values": {"electron_mass_mₑ": 0.17, "electron_masses_by_direction_mₑ": {"in the ab plane": 0.18, "along c": 0.16}, "electron_density_of_states_mass_mₑ": 0.15, "effective_density_of_conduction_states_at_300_K_per_cm3": 1.4e+18, "distance_to_the_next_conduction_band_of_its_spin_eV": 1.04, "hole_mass_mₑ": 1.1, "hole_masses_by_direction_mₑ": {"in the ab plane": 1.1, "along c": 1.1}, "hole_density_of_states_mass_mₑ": 2.3, "effective_density_of_valence_states_at_300_K_per_cm3": 8.5e+19, "distance_to_the_next_valence_band_of_its_spin_eV": 0.0}, "ground_state": {"method": "r²SCAN", "program": "dft", "energy_above_hull_meV_per_atom": 8, "magnetic_order": "antiferromagnetic"}, "notes_on_the_results": {"notes": ["The gap of these bands, 0.42 eV, is well under HSE06's, 1.16, but HSE06 can overstate the gaps of such compounds, so either may be the nearer.", "The real crystal may be a metal, without these band edges.", "The magnetic cell is twice as large as the crystal's primitive cell. That folds the bands, so the next band can be the same one, brought from another wavevector.", "The remaining notes are on the crystal's structure and ground state.", "Without a U, the gap in r²SCAN of a compound with moments on an open d shell can be several times too narrow."]}, "run_times": {"this_property": ["r²SCAN single point with band energies, 6 runs (16 atoms, 300 k-points, spin-polarised): from 72 s (bands at 46 k-points) to 3.7 min (bands at 320 k-points) on 16 vCPUs (AMD EPYC), summing to 16 min.", "BoltzTraP2, band interpolation and Boltzmann transport (16 atoms, 8 bands, 821 irreducible k-points): 22 s on 4 vCPUs (AMD EPYC).", "Together these used 4.4 vCPU-hours."]}}